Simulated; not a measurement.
{"material": "Ca₅Ag₃ on Ge(001)", "family": "metallic compounds on silicon and germanium", "design": {"semiconductor": "Ge", "face": "(001)", "contact": "Ca5Ag3"}, "name": "Ca₅Ag₃ on Ge(001)", "semiconductor": "Ge", "semiconductor_face": "(001)", "contact": "Ca5Ag3", "contact_structure": "relaxed from COD 1509954", "contact_space_group": "I4/mcm", "spin": "none, so any magnetic order is left out", "terminating_element": null, "segregated_element": null, "method": "Periodic cells of alternating semiconductor and contact, each with two interfaces and its own orientation of the contact, which takes the strain. The learned potential PET-MAD chose each cell's endings and arrangement. Our DFT code then relaxed all but the semiconductor's middle in r²SCAN (PAW, 480 eV). A barrier joins r²SCAN's Fermi level to the bulk's HSE06 band edges through the electrostatic potential in that middle, with spin–orbit coupling in the valence edge. It and the interface energy are means of the cell's two interfaces. The interface energy is against the bulk semiconductor and the strained contact, whose strain energy is the learned potential's, at the chemical potentials given, which are in the middle of any range that is left free, and against the pure element for any added atoms. That with no reservoir has each cell at the potentials that favour it least, of those that the two crystals allow. A relaxation has settled once its forces are under 0.12 eV/Å and the next step promises under 0.03 eV, or once they are under 0.35 eV/Å and two steps have gained under 0.03 eV.", "check_against_measurements": {"summary": "This method failed its comparison with measurements on such contacts. Against published barriers of 12 compound contacts on Si and Ge, half of them sputtered nitrides and most with one reading, it was 0.30 eV off (root mean square). The difference between two contacts was 0.36 eV off, which is worse than the 0.26 eV of predicting none, and had the right sign in only 7 of 18 pairs that differ by 0.2 eV or more. Three of the nitrides, including the worst miss, had an amorphous layer at the interface, which the calculation lacks, but it fails without them too. SiGe and interface energies are unchecked. So these values are this method's, and aren't known to be a real contact's.", "properties": {}}, "known_limit": "In the comparison with measurements, six of the seven contacts on Ge whose electron barriers were calculated under 0.35 eV measure 0.49 to 0.60 eV. So a low calculated electron barrier on Ge, or a high one for holes, is probably not a real contact's.", "notes": ["every interface is clean and at 0 K; the search lets the outer 3 to 4 Å of each crystal mix, which for a reactive metal can take up most or all of the contact, as that may be only 11 Å thick", "the search is short and can miss the lowest arrangement, and the barriers have no image lowering or band bending", "the k-mesh is shifted to leave out the zone's centre, so states at a band's very edge aren't sampled; a negative barrier means that the Fermi level lies in the band, and its size is rough", "VASP supplied the band edges' small steps from the k-mesh to the true extrema, and the spin–orbit shift"], "caution": "Some of these results are doubtful; see the notes after them.", "electron_barrier_eV": 0.2, "hole_barrier_eV": 0.45, "hse06_band_gap_eV": 0.65, "interface_energy_J_per_m2": -0.71, "interface_energy_with_no_reservoir_J_per_m2": -0.57, "values_are": "means over the cells", "cells_without_a_result": 0, "barrier_standard_error_eV": 0.1, "barrier_standard_error_is": "from the 0.14 eV by which such a contact's cells usually scatter", "chemical_potentials_against_the_elements_eV": {"Ge": 0.0, "Ca": -0.21, "Ag": -0.34}, "cells": [{"contact_face": "(101)", "contact_strains_percent": [0.9, -5.2], "area_angstrom2": 64.4, "formula": "Ag12Ca25Ge67", "electron_barrier_eV": 0.15, "hole_barrier_eV": 0.51, "interface_energy_J_per_m2": -0.88, "rough_electron_barriers_at_the_semiconductors_upper_and_lower_faces_from_the_field_in_its_middle_eV": [0.22, 0.07], "k_mesh": [4, 4, 1], "largest_force_eV_per_angstrom": 0.044, "relaxation_settled": true, "thickest_mixed_layer_angstrom": 5.0, "contact_atoms": 37, "contact_atoms_over_3.6_angstrom_from_the_semiconductors": 14, "structure_from_the_learned_potential": {"lattice_angstrom": [[-8.027, 0.0, 0.0], [-4.013, -8.027, 0.0], [1.903, 3.302, 39.766]], "species": ["Ag", "Ag", "Ag", "Ge", "Ca", "Ca", "Ca", "Ca", "Ge", "Ge", "Ge", "Ca", "Ge", "Ge", "Ge", "Ge", "Ge", "Ge", "Ge", "Ge", "Ge", "Ge", "Ge", "Ge", "Ge", "Ge", "Ge", "Ge", "Ge", "Ge", "Ge", "Ge", "Ge", "Ge", "Ge", "Ge", "Ge", "Ge", "Ge", "Ge", "Ge", "Ge", "Ge", "Ge", "Ge", "Ge", "Ge", "Ge", "Ge", "Ge", "Ge", "Ge", "Ge", "Ge", "Ge", "Ge", "Ge", "Ge", "Ge", "Ge", "Ge", "Ge", "Ge", "Ge", "Ge", "Ge", "Ge", "Ge", "Ca", "Ge", "Ca", "Ge", "Ge", "Ge", "Ca", "Ge", "Ca", "Ca", "Ca", "Ge", "Ge", "Ag", "Ca", "Ag", "Ag", "Ca", "Ca", "Ca", "Ag", "Ca", "Ag", "Ca", "Ag", "Ca", "Ca", "Ca", "Ag", "Ca", "Ag", "Ca", "Ag", "Ca", "Ca", "Ca"], "cartesian_positions_angstrom": [[-5.573, -7.062, -15.568], [-2.928, -1.558, -14.876], [-7.675, -5.263, -14.67], [-3.347, -6.449, -14.203], [-4.974, -3.827, -14.042], [-9.757, -4.173, -12.743], [-5.806, -7.756, -12.519], [-9.73, -7.89, -12.2], [-6.917, -4.795, -12.177], [-3.799, -2.131, -11.682], [-7.69, -2.276, -11.684], [-4.274, -4.909, -10.534], [-1.795, -2.076, -10.125], [-5.835, -2.051, -10.021], [-9.526, -5.973, -9.946], [-7.036, -5.986, -9.93], [-2.009, -0.006, -8.713], [-9.975, -8.015, -8.574], [-9.974, -3.984, -8.501], [-6.161, -4.011, -8.477], [-4.02, -7.987, -7.213], [-3.963, -0.058, -7.139], [-4.044, -4.046, -7.129], [-8.068, -3.936, -6.974], [-4.012, -6.038, -5.696], [-8.018, -6.049, -5.691], [-8.036, -1.902, -5.662], [-4.011, -2.033, -5.688], [-6.02, -2.007, -4.257], [-2.007, -2.007, -4.257], [-6.02, -6.02, -4.257], [-10.033, -6.02, -4.257], [-6.02, 0.0, -2.838], [-2.007, 0.0, -2.838], [-6.02, -4.013, -2.838], [-10.033, -4.013, -2.838], [-4.013, -4.013, -1.419], [-8.027, -4.013, -1.419], [0.0, 0.0, -1.419], [-4.013, 0.0, -1.419], [-4.013, -2.007, 0.0], [-8.027, -2.007, 0.0], [-4.013, -6.02, 0.0], [-8.027, -6.02, 0.0], [-10.033, -6.02, 1.419], [-6.02, -6.02, 1.419], [-6.02, -2.007, 1.419], [-2.007, -2.007, 1.419], [-10.033, -4.013, 2.838], [-6.02, -4.013, 2.838], [-6.02, 0.0, 2.838], [-2.007, 0.0, 2.838], [-8.027, -8.027, 4.257], [-4.013, -8.027, 4.257], [-4.013, -4.013, 4.257], [-8.027, -4.013, 4.257], [-8.0, -6.034, 5.682], [-4.049, -6.036, 5.657], [-4.032, -2.005, 5.697], [-7.988, -1.975, 5.705], [-10.044, -6.096, 7.018], [-1.997, -1.934, 7.079], [-6.024, -5.935, 7.167], [-6.012, -2.044, 7.211], [-2.101, -4.021, 8.345], [-6.148, -7.972, 8.654], [-6.003, -0.049, 8.69], [-6.01, -3.963, 8.775], [-3.925, -5.858, 9.374], [-8.238, -4.473, 9.772], [-3.602, -2.319, 10.198], [-8.187, -0.479, 10.215], [-8.117, -7.288, 10.226], [-8.479, -2.491, 11.516], [-6.283, -4.541, 12.048], [-4.128, -6.67, 12.104], [-6.069, -0.648, 12.544], [-9.912, -4.712, 12.749], [-2.403, -0.427, 12.925], [-4.264, -2.838, 13.443], [-7.648, -6.035, 14.329], [-8.234, -0.618, 15.153], [-4.671, -5.576, 14.928], [-9.879, -7.126, 15.186], [-2.64, -2.71, 15.456], [-8.57, -4.72, 16.736], [-5.842, -2.284, 16.01], [-7.122, -7.906, 16.649], [-8.972, -1.878, 17.509], [-11.342, -7.319, 17.957], [-5.942, -5.522, 18.61], [-3.378, -3.5, 18.744], [-4.916, -0.86, 19.079], [-7.212, -2.879, 19.841], [-1.951, -0.453, 20.126], [-8.66, -6.059, 20.552], [-10.956, -8.026, 20.943], [-4.493, -5.512, 21.714], [-1.939, -3.424, 21.805], [-4.644, -1.568, 22.268], [-6.97, -7.122, 22.938], [-8.498, -1.07, 23.39], [-9.957, -6.355, 24.639], [-7.177, -4.225, 23.776]]}, "structure_relaxed_in_r2scan": {"lattice_angstrom": [[-8.027, 0.0, 0.0], [-4.013, -8.027, 0.0], [1.951, 3.322, 39.798]], "species": ["Ag", "Ag", "Ag", "Ge", "Ca", "Ca", "Ca", "Ca", "Ge", "Ge", "Ge", "Ca", "Ge", "Ge", "Ge", "Ge", "Ge", "Ge", "Ge", "Ge", "Ge", "Ge", "Ge", "Ge", "Ge", "Ge", "Ge", "Ge", "Ge", "Ge", "Ge", "Ge", "Ge", "Ge", "Ge", "Ge", "Ge", "Ge", "Ge", "Ge", "Ge", "Ge", "Ge", "Ge", "Ge", "Ge", "Ge", "Ge", "Ge", "Ge", "Ge", "Ge", "Ge", "Ge", "Ge", "Ge", "Ge", "Ge", "Ge", "Ge", "Ge", "Ge", "Ge", "Ge", "Ge", "Ge", "Ge", "Ge", "Ca", "Ge", "Ca", "Ge", "Ge", "Ge", "Ca", "Ge", "Ca", "Ca", "Ca", "Ge", "Ge", "Ag", "Ca", "Ag", "Ag", "Ca", "Ca", "Ca", "Ag", "Ca", "Ag", "Ca", "Ag", "Ca", "Ca", "Ca", "Ag", "Ca", "Ag", "Ca", "Ag", "Ca", "Ca", "Ca"], "cartesian_positions_angstrom": [[-5.569, -7.077, -15.588], [-2.938, -1.575, -14.895], [-7.664, -5.352, -14.661], [-3.399, -6.448, -14.127], [-4.994, -3.809, -14.046], [-9.749, -4.168, -12.838], [-5.82, -7.761, -12.566], [-9.722, -7.857, -12.216], [-6.94, -4.81, -12.172], [-3.804, -2.108, -11.706], [-7.681, -2.3, -11.676], [-4.261, -4.876, -10.59], [-1.809, -2.084, -10.149], [-5.829, -2.063, -10.016], [-9.5, -5.978, -9.92], [-6.991, -5.978, -9.905], [-2.024, -0.026, -8.691], [-9.987, -8.034, -8.568], [-9.967, -3.983, -8.5], [-6.149, -4.009, -8.457], [-4.021, -7.987, -7.197], [-3.982, -0.058, -7.136], [-4.03, -4.045, -7.123], [-8.066, -3.956, -6.97], [-4.008, -6.036, -5.692], [-8.02, -6.061, -5.688], [-8.037, -1.917, -5.664], [-4.012, -2.029, -5.688], [-6.02, -2.007, -4.257], [-2.007, -2.007, -4.257], [-6.02, -6.02, -4.257], [-10.033, -6.02, -4.257], [-6.02, 0.0, -2.838], [-2.007, 0.0, -2.838], [-6.02, -4.013, -2.838], [-10.033, -4.013, -2.838], [-4.013, -4.013, -1.419], [-8.027, -4.013, -1.419], [0.0, 0.0, -1.419], [-4.013, 0.0, -1.419], [-4.013, -2.007, 0.0], [-8.027, -2.007, 0.0], [-4.013, -6.02, 0.0], [-8.027, -6.02, 0.0], [-10.033, -6.02, 1.419], [-6.02, -6.02, 1.419], [-6.02, -2.007, 1.419], [-2.007, -2.007, 1.419], [-10.033, -4.013, 2.838], [-6.02, -4.013, 2.838], [-6.02, 0.0, 2.838], [-2.007, 0.0, 2.838], [-8.027, -8.027, 4.257], [-4.013, -8.027, 4.257], [-4.013, -4.013, 4.257], [-8.027, -4.013, 4.257], [-8.011, -6.031, 5.678], [-4.051, -6.035, 5.654], [-4.036, -2.01, 5.695], [-7.996, -1.977, 5.692], [-10.047, -6.066, 7.025], [-1.997, -1.938, 7.07], [-6.037, -5.928, 7.145], [-6.025, -2.018, 7.188], [-2.098, -4.003, 8.381], [-6.159, -7.976, 8.631], [-5.997, -0.016, 8.681], [-5.998, -3.938, 8.748], [-3.95, -5.837, 9.322], [-8.203, -4.485, 9.744], [-3.601, -2.315, 10.223], [-8.189, -0.463, 10.183], [-8.105, -7.237, 10.245], [-8.414, -2.468, 11.485], [-6.279, -4.531, 12.052], [-4.147, -6.659, 12.051], [-6.072, -0.612, 12.594], [-9.901, -4.685, 12.728], [-2.383, -0.438, 12.953], [-4.255, -2.839, 13.405], [-7.653, -6.068, 14.31], [-8.237, -0.619, 15.214], [-4.671, -5.58, 14.948], [-9.878, -7.126, 15.218], [-2.678, -2.741, 15.49], [-8.573, -4.722, 16.715], [-5.833, -2.304, 16.029], [-7.133, -7.916, 16.67], [-8.986, -1.9, 17.522], [-11.322, -7.35, 17.972], [-5.923, -5.523, 18.641], [-3.385, -3.499, 18.757], [-4.897, -0.852, 19.119], [-7.199, -2.871, 19.847], [-1.945, -0.46, 20.146], [-8.652, -6.063, 20.578], [-10.952, -8.026, 20.977], [-4.497, -5.525, 21.724], [-1.936, -3.463, 21.808], [-4.637, -1.577, 22.31], [-6.956, -7.119, 22.954], [-8.497, -1.057, 23.405], [-9.949, -6.388, 24.594], [-7.221, -4.218, 23.776]]}}, {"contact_face": "(001)", "contact_strains_percent": [0.9, 0.9], "area_angstrom2": 64.4, "formula": "Ag14Ca29Ge69", "electron_barrier_eV": 0.26, "hole_barrier_eV": 0.4, "interface_energy_J_per_m2": -0.53, "k_mesh": [4, 4, 1], "largest_force_eV_per_angstrom": 0.029, "relaxation_settled": true, "thickest_mixed_layer_angstrom": 3.6, "contact_atoms": 43, "contact_atoms_over_3.6_angstrom_from_the_semiconductors": 28, "structure_from_the_learned_potential": {"lattice_angstrom": [[8.027, 0.0, 0.0], [0.0, 8.027, 0.0], [-0.934, -1.833, 44.071]], "species": ["Ca", "Ca", "Ca", "Ca", "Ag", "Ag", "Ca", "Ca", "Ca", "Ca", "Ge", "Ge", "Ge", "Ge", "Ge", "Ge", "Ge", "Ge", "Ge", "Ge", "Ge", "Ge", "Ge", "Ge", "Ge", "Ge", "Ge", "Ge", "Ge", "Ge", "Ge", "Ge", "Ge", "Ge", "Ge", "Ge", "Ge", "Ge", "Ge", "Ge", "Ge", "Ge", "Ge", "Ge", "Ge", "Ge", "Ge", "Ge", "Ge", "Ge", "Ge", "Ge", "Ge", "Ge", "Ge", "Ge", "Ge", "Ge", "Ge", "Ge", "Ge", "Ge", "Ge", "Ge", "Ge", "Ge", "Ge", "Ge", "Ge", "Ge", "Ge", "Ge", "Ge", "Ge", "Ca", "Ge", "Ge", "Ge", "Ca", "Ca", "Ca", "Ca", "Ge", "Ge", "Ag", "Ag", "Ca", "Ca", "Ca", "Ca", "Ca", "Ca", "Ag", "Ag", "Ag", "Ag", "Ca", "Ca", "Ca", "Ca", "Ag", "Ag", "Ca", "Ca", "Ca", "Ca", "Ca", "Ca", "Ag", "Ag", "Ag", "Ag"], "cartesian_positions_angstrom": [[7.386, 7.354, -14.558], [4.662, 4.632, -14.569], [0.654, 3.344, -14.563], [3.374, 0.621, -14.565], [2.018, 6.006, -13.033], [6.03, 1.992, -13.034], [7.992, 4.06, -11.095], [0.058, 0.05, -11.092], [3.985, 3.975, -11.084], [4.067, 7.986, -11.084], [6.031, 2.009, -10.105], [2.014, 6.024, -10.106], [6.035, 6.026, -10.055], [2.017, 2.014, -10.058], [2.015, 8.037, -8.555], [6.032, 4.022, -8.554], [6.031, 8.033, -8.554], [2.017, 4.02, -8.555], [4.021, 0.008, -7.109], [4.022, 4.022, -7.108], [8.035, 8.025, -7.106], [8.036, 4.011, -7.107], [4.017, 6.027, -5.682], [4.012, 2.013, -5.682], [-0.001, 6.018, -5.682], [0.004, 2.005, -5.681], [6.02, 2.007, -4.257], [6.02, 6.02, -4.257], [2.007, 2.007, -4.257], [2.007, 6.02, -4.257], [6.02, 4.013, -2.838], [6.02, 8.027, -2.838], [2.007, 4.013, -2.838], [2.007, 8.027, -2.838], [0.0, 0.0, -1.419], [0.0, 4.013, -1.419], [4.013, 0.0, -1.419], [4.013, 4.013, -1.419], [0.0, 2.007, 0.0], [0.0, 6.02, 0.0], [4.013, 2.007, 0.0], [4.013, 6.02, 0.0], [2.007, 6.02, 1.419], [2.007, 2.007, 1.419], [6.02, 6.02, 1.419], [6.02, 2.007, 1.419], [2.007, 8.027, 2.838], [2.007, 4.013, 2.838], [6.02, 8.027, 2.838], [6.02, 4.013, 2.838], [4.013, 4.013, 4.257], [4.013, 0.0, 4.257], [8.027, 4.013, 4.257], [8.027, 0.0, 4.257], [4.001, 6.022, 5.683], [4.056, 2.003, 5.673], [8.015, 6.022, 5.689], [7.994, 2.005, 5.682], [2.019, 2.023, 7.009], [1.998, 6.005, 7.111], [6.002, 6.0, 7.122], [6.018, 1.998, 7.186], [2.026, 0.061, 8.442], [2.045, 3.959, 8.481], [5.986, 4.036, 8.61], [6.001, 7.974, 8.614], [0.054, 3.994, 9.911], [0.098, 8.014, 9.948], [3.906, 0.031, 10.019], [3.95, 4.14, 10.03], [0.775, 5.954, 11.305], [7.951, 2.051, 11.429], [3.916, 2.096, 11.459], [3.32, 6.121, 11.533], [6.196, 7.232, 12.148], [5.94, 2.211, 12.982], [1.858, 2.073, 13.003], [1.327, 7.455, 13.397], [7.873, 4.576, 14.037], [3.792, 4.501, 14.056], [3.943, 0.43, 14.481], [7.608, 0.889, 15.139], [5.807, 6.262, 15.448], [1.821, 6.59, 15.674], [1.208, 4.023, 16.758], [5.31, 0.254, 17.174], [3.754, 5.659, 17.769], [7.736, 6.572, 17.876], [2.422, 1.397, 17.902], [6.404, 2.983, 17.932], [1.113, 4.094, 20.104], [5.102, 0.194, 20.222], [4.069, 3.195, 20.094], [2.082, 7.151, 20.141], [6.077, 5.17, 20.167], [0.06, 1.11, 20.048], [3.736, 5.487, 22.239], [7.786, 6.809, 22.228], [2.389, 1.486, 22.236], [6.454, 2.837, 22.24], [1.085, 4.152, 23.752], [5.096, 0.15, 23.738], [6.446, 5.518, 25.282], [3.739, 2.801, 25.284], [2.435, 6.822, 25.284], [7.75, 1.498, 25.293], [5.094, 0.145, 27.477], [1.078, 4.161, 27.475], [0.081, 7.177, 27.395], [6.093, 3.166, 27.393], [2.08, 1.146, 27.394], [4.095, 5.16, 27.393]]}, "structure_relaxed_in_r2scan": {"lattice_angstrom": [[8.027, 0.0, 0.0], [0.0, 8.027, 0.0], [-0.935, -1.832, 43.925]], "species": ["Ca", "Ca", "Ca", "Ca", "Ag", "Ag", "Ca", "Ca", "Ca", "Ca", "Ge", "Ge", "Ge", "Ge", "Ge", "Ge", "Ge", "Ge", "Ge", "Ge", "Ge", "Ge", "Ge", "Ge", "Ge", "Ge", "Ge", "Ge", "Ge", "Ge", "Ge", "Ge", "Ge", "Ge", "Ge", "Ge", "Ge", "Ge", "Ge", "Ge", "Ge", "Ge", "Ge", "Ge", "Ge", "Ge", "Ge", "Ge", "Ge", "Ge", "Ge", "Ge", "Ge", "Ge", "Ge", "Ge", "Ge", "Ge", "Ge", "Ge", "Ge", "Ge", "Ge", "Ge", "Ge", "Ge", "Ge", "Ge", "Ge", "Ge", "Ge", "Ge", "Ge", "Ge", "Ca", "Ge", "Ge", "Ge", "Ca", "Ca", "Ca", "Ca", "Ge", "Ge", "Ag", "Ag", "Ca", "Ca", "Ca", "Ca", "Ca", "Ca", "Ag", "Ag", "Ag", "Ag", "Ca", "Ca", "Ca", "Ca", "Ag", "Ag", "Ca", "Ca", "Ca", "Ca", "Ca", "Ca", "Ag", "Ag", "Ag", "Ag"], "cartesian_positions_angstrom": [[7.383, 7.337, -14.489], [4.657, 4.636, -14.501], [0.651, 3.328, -14.489], [3.373, 0.615, -14.499], [2.014, 6.0, -13.026], [6.028, 1.993, -13.025], [7.99, 4.07, -11.043], [0.038, 0.057, -11.04], [3.98, 3.963, -11.039], [4.051, 7.975, -11.034], [6.026, 2.009, -10.096], [2.011, 6.022, -10.095], [6.021, 6.022, -10.069], [2.006, 2.01, -10.07], [2.009, 8.038, -8.557], [6.018, 4.024, -8.558], [6.024, 8.021, -8.557], [2.003, 4.008, -8.557], [4.016, 0.01, -7.113], [4.011, 4.023, -7.113], [8.029, 8.02, -7.112], [8.024, 4.006, -7.112], [4.015, 6.028, -5.689], [4.012, 2.015, -5.689], [-0.001, 6.014, -5.688], [0.002, 2.001, -5.688], [6.02, 2.007, -4.257], [6.02, 6.02, -4.257], [2.007, 2.007, -4.257], [2.007, 6.02, -4.257], [6.02, 4.013, -2.838], [6.02, 8.027, -2.838], [2.007, 4.013, -2.838], [2.007, 8.027, -2.838], [0.0, 0.0, -1.419], [0.0, 4.013, -1.419], [4.013, 0.0, -1.419], [4.013, 4.013, -1.419], [0.0, 2.007, 0.0], [0.0, 6.02, 0.0], [4.013, 2.007, 0.0], [4.013, 6.02, 0.0], [2.007, 6.02, 1.419], [2.007, 2.007, 1.419], [6.02, 6.02, 1.419], [6.02, 2.007, 1.419], [2.007, 8.027, 2.838], [2.007, 4.013, 2.838], [6.02, 8.027, 2.838], [6.02, 4.013, 2.838], [4.013, 4.013, 4.257], [4.013, 0.0, 4.257], [8.027, 4.013, 4.257], [8.027, 0.0, 4.257], [4.009, 6.027, 5.702], [4.05, 2.014, 5.702], [8.017, 6.029, 5.688], [7.988, 2.014, 5.694], [2.0, 2.062, 7.046], [1.989, 6.034, 7.12], [6.02, 6.06, 7.14], [6.028, 2.062, 7.226], [2.019, 0.082, 8.463], [1.996, 4.011, 8.528], [6.018, 4.12, 8.653], [6.032, 8.034, 8.643], [0.052, 4.028, 10.059], [0.13, 8.063, 10.021], [3.914, 0.067, 10.009], [3.941, 4.143, 10.019], [0.872, 6.027, 11.41], [7.995, 2.037, 11.552], [3.876, 2.133, 11.474], [3.38, 6.111, 11.483], [6.164, 7.224, 12.118], [5.856, 2.105, 12.985], [1.946, 2.291, 13.075], [0.511, 6.926, 13.84], [7.841, 4.185, 13.954], [3.907, 4.421, 14.013], [3.636, 0.086, 14.211], [7.674, 1.114, 15.123], [6.042, 6.321, 15.104], [1.94, 6.192, 15.685], [1.139, 3.821, 16.751], [5.306, 0.181, 16.927], [3.839, 5.606, 17.736], [7.741, 6.51, 17.725], [2.506, 1.31, 17.828], [6.406, 2.85, 17.961], [1.114, 4.038, 19.997], [5.12, 0.159, 20.084], [4.075, 3.182, 20.007], [2.104, 7.065, 20.022], [6.097, 5.162, 20.058], [0.104, 1.018, 19.944], [3.731, 5.476, 22.139], [7.787, 6.764, 22.117], [2.407, 1.449, 22.129], [6.46, 2.804, 22.142], [1.072, 4.122, 23.662], [5.082, 0.139, 23.656], [6.446, 5.517, 25.249], [3.72, 2.773, 25.256], [2.441, 6.801, 25.26], [7.727, 1.493, 25.264], [5.088, 0.14, 27.467], [1.072, 4.15, 27.45], [0.078, 7.163, 27.336], [6.075, 3.158, 27.339], [2.055, 1.13, 27.343], [4.099, 5.15, 27.329]]}}], "notes_on_the_results": {"notes": ["at electron barriers under 0.28 eV the Fermi level is inside r²SCAN's own conduction band, whose electrons may hold the barrier up", "in all of its cells the two crystals have mixed, so the interface isn't abrupt: the barrier there is that of the mixed layer found, and not of the contact's own crystal and face, and the interface energy includes the heat of that reaction, as far as this thin cell and short search let it go", "the search could add or remove atoms at the chemical potentials given, as if from a reservoir, and the interface energy includes what that gained; had the two crystals been their only source, with pure elements left over, the same cells would give −0.57 J/m², or less if those elements reacted in turn"]}, "run_times": ["structure search with the learned potential PET-MAD, 2 runs (104 to 112 atoms): 360 to 584 s each on 16 vCPUs (AMD EPYC, Intel Xeon).", "r²SCAN relaxation in our DFT code, 2 runs (104 to 112 atoms): 83 to 315 s each on 16 vCPUs (AMD EPYC, Intel Xeon).", "r²SCAN single point in our DFT code (104 atoms): 909 s on 16 vCPUs (Intel Xeon).", "r²SCAN single point in our DFT code (112 atoms): 224 s on 16 vCPUs (AMD EPYC)."]}